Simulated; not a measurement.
{"formula": "ErAl3", "space_group": "Pm-3m", "property": "Bader charges", "method": {"name": "r²SCAN, with Bader's analysis of the density", "program": "our DFT code", "known_error": "In our tests on ten compounds of lanthanides with 4f in the core, our DFT code's charge on the lanthanide was 0.03 to 0.08 e higher than VASP's, and no other element's differed by more."}, "notes": ["A Bader charge is not an oxidation state: in a salt it's usually smaller, and in an alloy it also counts how the atoms share the space.", "Our own script averages the atoms' charges, and gives any maximum of the density on a bond between two like atoms of a non-metal or metalloid to those atoms.", "Electrons between the atoms, as in an electride, count as an atom's unless the density has a maximum there.", "The remaining notes are on the crystal's structure and ground state.", "Er is calculated as trivalent, with its 4f electrons held in the core, so their moment and levels are left out. Its PAW file is pslibrary's, regenerated with an added f projector that was set by agreement with VASP."], "values": {"mean_charges_e": {"Er": 1.12, "Al": -0.37}, "mean_basin_volumes_Å3": {"Er": 16.2, "Al": 19.4}}, "structure": {"cell": {"a": 4.207}, "sites": [["Er", "1a", 0, 0, 0], ["Al", "3c", 0, 0.5, 0.5]], "relaxed_in": "r²SCAN", "starting_structure": "a calculated one from the Materials Project"}, "ground_state": {"method": "r²SCAN", "program": "our DFT code", "energy_above_hull_meV_per_atom": 0, "magnetic_order_without_4f_moments": "none"}, "run_times": {"this_property": ["Our DFT code, r²SCAN single point with Bader charges (4 atoms, 2,916 k-points): 7 s on 4 vCPUs (AMD EPYC)."]}}